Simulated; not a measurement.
{"formula": "LaPdCuGa2", "space_group": "I-4m2", "property": "relaxed structure and formation energy", "method": {"name": "r²SCAN", "program": "dft", "known_error": "On alloys and other crystals with few anions or none in our tests, it missed measured formation enthalpies by 0.05 eV per atom and volumes by 1.5% on average. Its competing phases and elements may have used any of our builds. Put on one zero, their energies agreed within 0.13 meV per atom in nine of ten, but about one magnetic run in fifty ended in another state."}, "notes": ["A learned potential took the relaxation's first steps, and DFT finished it. No distortion of lower symmetry was looked for, except any that an order of spins or orbitals brings, so the crystal may be unstable against one.", "The hull is built from a list of measured and predicted phases of these elements, in the same method. Most of those were relaxed by a learned potential and then loosely by DFT, which in a few left the potential's cell as it was.", "In our tests the cohesive energies of 22 transition metals missed by 0.4 eV per atom on average, and a compound carries its elements' errors in proportion.", "The states at the Fermi level are averaged over about 0.1 eV.", "The formation energy is relative to double hcp La, fcc Pd (ferromagnetic in r²SCAN, unlike the real metal; the moments lower that metal by about 10 meV per Pd atom), fcc Cu and α-Ga.", "Our list of phases has no other structure of this formula, so none was compared."], "values": {"formation_energy_eV_per_atom": -0.64, "energy_above_hull_meV_per_atom": 46, "cohesive_energy_eV_per_atom": 4.16, "band_gap_eV": 0.0, "states_at_fermi_level_per_eV_per_atom": 0.85, "unenhanced_sommerfeld_coefficient_mJ_per_K2_per_mol_of_atoms": 2.01, "density_g_per_cm3": 7.78, "volume_Å3_per_atom": 19.14, "magnetic_order": "none", "dimensions_of_bonding": 3, "is_polar": false, "nearest_neighbours_Å": {"Cu–Ga": 2.5, "Pd–Ga": 2.5, "La–Pd": 3.3}, "neighbours": {"La": "4 Pd at 3.30 Å, 4 Cu at 3.30 Å and 8 Ga at 3.38 Å", "Pd": "4 Ga at 2.50 Å, 4 Cu at 3.13 Å and 4 La at 3.30 Å", "Cu": "4 Ga at 2.50 Å, 4 Pd at 3.13 Å and 4 La at 3.30 Å", "Ga": "2 Pd at 2.50 Å, 2 Cu at 2.50 Å, 1 Ga at 2.54 Å and 4 La at 3.38 Å"}, "lowest_mixture_of_other_formulas": [{"formula": "La2Pd3Ga5", "space_group": "Ibam", "share_of_atoms": 0.577, "formation_energy_eV_per_atom": -0.854, "structure_is_from": "Alexandria"}, {"formula": "LaCu13", "space_group": "Fm-3c", "share_of_atoms": 0.215, "formation_energy_eV_per_atom": -0.077, "structure_is_from": "the Materials Project"}, {"formula": "LaGa2", "space_group": "P6/mmm", "share_of_atoms": 0.127, "formation_energy_eV_per_atom": -0.819, "structure_is_from": "the Materials Project"}, {"formula": "LaPdGa", "space_group": "Pnma", "share_of_atoms": 0.081, "formation_energy_eV_per_atom": -0.89, "structure_is_by_analogy": true}], "energy_above_that_mixture_meV_per_atom": 46}, "structure": {"cell": {"a": 4.424, "c": 9.782}, "sites": [["La", "2a", 0, 0, 0], ["Pd", "2c", 0, 0.5, 0.25], ["Cu", "2d", 0, 0.5, 0.75], ["Ga", "4e", 0, 0, 0.37]], "relaxed_in": "r²SCAN", "before_relaxation": {"source": "a calculated one from the Alexandria database", "space_group": "I-4m2", "cell": {"a": 4.417, "c": 10.038}, "sites": [["La", "2a", 0, 0, 0], ["Pd", "2c", 0, 0.5, 0.25], ["Cu", "2d", 0, 0.5, 0.75], ["Ga", "4e", 0, 0, 0.3712]]}}, "notes_on_the_results": {"notes": ["No lower state came from starting with parallel or opposed spins."]}, "run_times": {"relaxation_and_ground_state": ["The learned potential PET-MAD, first guess at the structure, which DFT may not use (5 atoms): 11 s on 4 vCPUs (AMD EPYC).", "r²SCAN single point, 13 runs: from 7 s (5 atoms, 400 k-points, light settings) to 50 s (10 atoms, 196 k-points, spin-polarised, light settings) on 4 vCPUs (Intel Xeon), summing to 4.2 min.", "r²SCAN single point, 4 runs (10 atoms, spin-polarised, light settings): from 16 s (256 k-points) to 27 s (216 k-points) on 16 vCPUs (Intel Xeon), summing to 84 s.", "r²SCAN relaxation (5 atoms, 400 k-points, 6 steps): 20 s on 4 vCPUs (Intel Xeon).", "r²SCAN single point with band energies (5 atoms, 512 k-points, bands at 199 k-points): 25 s on 4 vCPUs (Intel Xeon).", "Together these used 43 vCPU-minutes."]}}